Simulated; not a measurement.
{"formula": "YbTe", "space_group": "Fm-3m", "property": "the elastic constants, and the bulk, shear and Young's moduli", "method": {"name": "small strains, starting from the crystal as relaxed in PBEsol", "program": "our DFT code", "run_in": "PBEsol", "as_run": ["Our DFT code strained the relaxed crystal, in PBEsol."], "in_general": "The cell is strained slightly along each independent direction, its atoms are relaxed, and the elastic constants are read from the stresses, in the ground state's own method and magnetic order. The moduli are Hill's means for a dense polycrystal at 0 K. They say how a perfect crystal gives at first, and nothing of when it yields or breaks. Our DFT code, VASP or ABINIT gives the forces and stresses, and our own scripts fit the constants to them. Outside our DFT code they also relax the atoms, and they correct VASP's stress for its cutoff."}, "notes": ["Our DFT code strained the relaxed crystal, in PBEsol."], "values": {"bulk_modulus_in_GPa": 45, "shear_modulus_in_GPa": 31, "Young's_modulus_in_GPa": 76}, "structure": {"cell": {"a": 6.159}, "sites": [["Yb", "4a", 0, 0, 0], ["Te", "4b", 0.5, 0.5, 0.5]], "relaxed_in": "PBEsol", "starting_structure": "a measured one from the Crystallography Open Database"}, "notes_on_the_results": {"notes": ["Elastic constants in GPa (atoms relaxed under strains of about 2%): C₁₁ = 122, C₁₂ = 5.9, C₄₄ = 20.0.", "A polycrystal, by Hill's mean: bulk modulus 44.6 GPa, shear modulus 31.2 GPa, Young's modulus 75.9 GPa, Poisson's ratio 0.22."]}, "run_times": {"this_calculation": ["Our DFT code, PBEsol relaxation in a fixed cell for the elastic constants, 2 runs (2 atoms, 19×19×19 k-mesh, 1 step): 7 to 22 s each on 16 vCPUs (Intel Xeon)."]}}